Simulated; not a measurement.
{"property": "how strain changes a hop's barrier", "host": "fcc Au", "formula": "Au", "defect": "Ti on a site of Au paired with a vacancy of Au", "symbol": "Ti_Au–v_Au", "method": "Plane-wave PAW DFT, in a supercell of 108 sites with 4×4×4 k-points, Methfessel–Paxton smearing of 0.2 eV and the defect's own symmetry, at 0 K and without vibrations, dispersion or spin–orbit coupling. The starts are the lowest form and the highest saddle of the lowest path for long-range travel that a search with elastic bands had found in r²SCAN, without strain and with an older build. That path keeps the vacancy within 4.2 Å of the guest. PBEsol relaxed the atoms to 0.005 eV/Å without strain, and to 0.01 at each strain of the series. The saddle, to twice those forces, came from a minimum-mode search on 2×2×2 k-points that tested its curvature and order once but not its ends, and was mostly followed by relaxations across that mode and our own Newton steps along it. r²SCAN and RPBE each moved the atoms again, without strain. Each method has its own lattice and elastic constants, and its cutoff's middle is 390 eV in PBEsol, 450 eV in r²SCAN and 390 eV in RPBE. Each relaxed cell was searched for lower electronic states of that symmetry. A strained one starts from the unstrained structure and magnetic order, so another form may come lower under strain. Dipoles come from the stress less the perfect supercell's, averaged over the defect's own symmetry.", "known_error": "This kind missed its check against measurements. The main methods missed five measured migration volumes, all small and four of them in metals, by 93% of their mean size on average, and one in its sign. PBEsol came within 15% on average of ten activation volumes of diffusion in Cu, Ag, Au and Al, but those are mostly the vacancy's formation. Five interstitials' anisotropies at rest in bcc metals came within 4% on average, though four were measured only as one range. No compound or saddle's anisotropy was checked. The k-mesh suits the barrier and the migration volume, in which its error mostly cancels, but is coarse for each state's own relaxation volume and dipole. ", "definitions": "Strain and stress are positive in tension. The conventional cell's a lies along x and its b in the plane of x and y, and tensors are listed as xx, yy, zz, yz, xz and xy. The elastic dipole is minus the formation energy's slope in the strain, with the atoms' chemical potentials fixed. The relaxation volume is that energy's slope in the pressure, where 1 Å³ is 6.24 meV/GPa. It's the crystal's change of volume at a fixed number of sites. An atom's listed neighbours are only its nearest, and may leave out bonds that are over about a tenth longer. So these volumes and the series leave out the new site that a vacancy's atom may take elsewhere, which its formation volume and enthalpy would include. The barrier is the saddle's energy over the lowest form's, which needn't lie beside it, and leaves out the defect's formation. The migration dipole is the saddle's less the mean over the lowest form's orientations, and a positive migration volume means that pressure raises the barrier. Under biaxial strain the crystal is a film on the named plane with a free face, and under uniaxial stress a bar along the named direction with free sides, both by linear elasticity. Slopes are for the printed orientation under each equivalent plane or direction. The series takes at each sign the one that lowers the energy most, as if the defect could turn, and does so for the form and the saddle separately, so it gives the easiest copy of this hop, which needn't be enough for long-range travel. The barrier's slopes hold only while a strain splits the lowest form's orientations by less than kT.", "notes": [], "host_crystal": {"space_group": "Fm-3m", "a_b_c_Å": {"PBEsol": [4.083, 4.083, 4.083], "r²SCAN": [4.124, 4.124, 4.124], "RPBE": [4.198, 4.198, 4.198]}, "volume_per_atom_Å3": {"PBEsol": 17.01, "r²SCAN": 17.54, "RPBE": 18.5}, "bulk_modulus_GPa": {"PBEsol": 175, "r²SCAN": 154, "RPBE": 121}, "elastic_constants_in_PBEsol_GPa": {"C11": 193, "C12": 166, "C44": 34}}, "lowest_form": {"structure_in_PBEsol": {"point_group_within_0.04_Å": "4mm", "in_words": "One Ti has 12 Au at 2.82 to 2.86 Å, and lies on a site of Au, which in the perfect crystal has 12 neighbours at a mean 2.89 Å. A site of Au, which in the perfect crystal has 12 neighbours at a mean 2.89 Å, is empty, with 12 Au at 2.82 to 2.83 Å from its middle.", "nearest_atoms_Å": ["Ti 2.02 0.00 0.00", "Au 0.01 1.97 0.00", "Au 0.01 0.00 1.97", "Au -2.02 2.00 2.00", "Au 0.01 -1.97 0.00", "Au 0.01 0.00 -1.97", "Au -2.02 -2.00 2.00", "Au -2.02 2.00 -2.00", "Au -2.02 -2.00 -2.00", "Au 2.04 2.00 2.00", "Au -4.03 2.00 0.00", "Au -4.03 0.00 2.00", "Au 2.04 -2.00 2.00", "Au 2.04 2.00 -2.00", "Au -4.03 -2.00 0.00", "Au -4.03 0.00 -2.00", "Au 2.04 -2.00 -2.00", "Au 4.06 2.01 0.00", "Au 4.06 0.00 2.01", "Au 4.06 -2.01 0.00"]}, "change_in_the_cell's_moment_μB": {"PBEsol": 0.0, "r²SCAN": 1.6, "RPBE": 0.0}, "guest's_moment_μB": {"PBEsol": 0.0, "r²SCAN": 0.9, "RPBE": 0.0}, "Bader_charges_and_volumes_in_PBEsol": "Ti +1.53 e and 10.0 Å³", "elastic_dipole_eV": {"PBEsol": [-9.6, -9.3, -9.3, 0.0, 0.0, 0.0], "r²SCAN": [-8.9, -8.5, -8.5, 0.0, 0.0, 0.0], "RPBE": [-7.4, -7.0, -7.0, 0.0, 0.0, 0.0]}, "relaxation_volume_Å3": {"PBEsol": -8.6, "r²SCAN": -9.0, "RPBE": -9.4}}, "saddle": {"structure_in_PBEsol": {"point_group_within_0.04_Å": "mmm", "in_words": "One Ti lies between the sites, with 4 Au at 2.62 Å. A site of Au, which in the perfect crystal has 12 neighbours at a mean 2.89 Å, is empty, with 11 Au at 2.68 to 2.99 Å from its middle. A second has the same distances. The largest moments, in μB, are 0.70 on Ti.", "nearest_atoms_Å": ["Ti 0.00 0.00 0.00", "Au 1.02 -1.02 2.19", "Au -1.02 1.02 2.19", "Au 1.02 -1.02 -2.19", "Au -1.02 1.02 -2.19", "Au -2.88 0.90 0.00", "Au -0.90 2.88 0.00", "Au 2.88 -0.90 0.00", "Au 0.90 -2.88 0.00", "Au 3.00 3.00 0.00", "Au -3.00 -3.00 0.00", "Au -3.01 -1.02 2.03", "Au 1.02 3.01 2.03", "Au 3.01 1.02 2.03", "Au -1.02 -3.01 2.03", "Au -3.01 -1.02 -2.03", "Au 1.02 3.01 -2.03", "Au 3.01 1.02 -2.03", "Au -1.02 -3.01 -2.03"]}, "change_in_the_cell's_moment_μB": {"PBEsol": 1.0, "r²SCAN": 1.7, "RPBE": 1.5}, "guest's_moment_μB": {"PBEsol": 0.7, "r²SCAN": 1.3, "RPBE": 1.1}, "Bader_charges_and_volumes_in_PBEsol": "Ti +1.52 e and 11.9 Å³", "elastic_dipole_eV": {"PBEsol": [-7.9, -7.9, -2.0, 0.0, 0.0, 0.6], "r²SCAN": [-6.7, -6.7, -0.9, 0.0, 0.0, -0.3], "RPBE": [-5.7, -5.7, -0.3, 0.0, 0.0, 0.0]}, "relaxation_volume_Å3": {"PBEsol": -5.5, "r²SCAN": -5.0, "RPBE": -5.2}}, "hop": {"largest_moves_between_its_ends": "Ti by (2.0, 2.0, 0.0) Å", "barrier_eV": {"PBEsol": 1.33, "r²SCAN": 1.02, "RPBE": 1.11}, "migration_dipole_eV": {"PBEsol": [1.5, 1.5, 7.4, 0.0, 0.0, 0.6], "r²SCAN": [1.9, 1.9, 7.7, 0.0, 0.0, -0.3], "RPBE": [1.4, 1.4, 6.8, 0.0, 0.0, 0.0]}, "migration_volume_Å3": {"PBEsol": 3.2, "r²SCAN": 4.0, "RPBE": 4.2}, "slopes_of_the_barrier": {"meV_per_%_of_biaxial_strain": {"(1 1 1), (1 1 -1)": {"PBEsol": -12, "r²SCAN": -25, "RPBE": -18}, "(1 -1 -1), (1 -1 1)": {"PBEsol": -31, "r²SCAN": -16, "RPBE": -19}}, "meV_per_%_of_strain_under_uniaxial_stress": {"[1 0 0], [0 1 0]": {"PBEsol": 26, "r²SCAN": 26, "RPBE": 24}, "[0 0 1]": {"PBEsol": -60, "r²SCAN": -59, "RPBE": -56}}}, "classical_rates_with_an_assumed_prefactor_of_1e13_per_s": {"at_400_°C": {"log10_of_hops_per_s": {"PBEsol": 3.0, "r²SCAN": 5.4, "RPBE": 4.7}, "factor_at_1_GPa_of_pressure": {"PBEsol": 0.71, "r²SCAN": 0.65, "RPBE": 0.64}, "range_of_the_methods_in_decades": 2.3}}}, "agreement_of_the_methods": "Each of the defect's volumes and slopes has 3 methods. Of the 7 that aren't close to zero, they agree on every sign, and their range is a median 9% of the largest size.", "series_in_PBEsol": {"hydrostatic_pressure": {"volume_change_%": [-1.5, 0.0, 1.5], "pressure_GPa": [2.75, 0.0, -2.5], "lowest_form": {"mean_distance_from_Ti_to_its_12_nearest_Au_Å": [2.826, 2.839, 2.851], "mean_distance_from_an_empty_site_of_Au_to_its_neighbours_Å": [2.812, 2.829, 2.846]}, "saddle": {"mean_distance_from_Ti_to_its_4_nearest_Au_Å": [2.601, 2.616, 2.63], "mean_distance_from_an_empty_site_of_Au_to_its_neighbours_less_any_that_has_left_its_site_Å": [2.844, 2.861, 2.876]}, "barrier_eV": [1.387, 1.333, 1.283]}, "biaxial_strain_on_(1 1 1)_unless_another_is_named": {"strain_%": [-2.0, -1.0, 0.0, 1.0, 2.0], "stress_GPa": [-4.1, -1.83, 0.0, 1.45, 2.59], "volume_change_per_unit_strain": 0.62, "lowest_form": {"mean_distance_from_Ti_to_its_12_nearest_Au_Å": [2.826, 2.833, 2.839, 2.843, 2.847], "mean_distance_from_an_empty_site_of_Au_to_its_neighbours_Å": [2.811, 2.821, 2.829, 2.835, 2.84]}, "saddle": {"plane": ["(1 1 1)", "(1 1 1)", null, "(1 -1 -1)", "(1 -1 -1)"], "mean_distance_from_Ti_to_its_4_nearest_Au_Å": [2.603, 2.608, 2.616, 2.62, 2.624], "mean_distance_from_an_empty_site_of_Au_to_its_neighbours_less_any_that_has_left_its_site_Å": [2.845, 2.853, 2.861, 2.865, 2.87]}, "barrier_eV": [1.395, 1.356, 1.333, 1.319, 1.337]}, "uniaxial_stress_along_[1 0 0]_unless_another_is_named": {"strain_%": [-1.0, 0.0, 1.0], "stress_GPa": [-0.35, 0.0, 0.42], "volume_change_per_unit_strain": 0.07, "lowest_form": {"direction": ["[1 0 0]", null, "[0 1 0]"], "mean_distance_from_Ti_to_its_12_nearest_Au_Å": [2.837, 2.839, 2.839], "mean_distance_from_an_empty_site_of_Au_to_its_neighbours_Å": [2.827, 2.829, 2.829]}, "saddle": {"direction": ["[1 0 0]", null, "[0 0 1]"], "mean_distance_from_Ti_to_its_4_nearest_Au_Å": [2.618, 2.616, 2.624], "mean_distance_from_an_empty_site_of_Au_to_its_neighbours_less_any_that_has_left_its_site_Å": [2.859, 2.861, 2.861]}, "barrier_eV": [1.313, 1.333, 1.278]}}, "run_times": ["PBEsol relaxation and search for lower states of the perfect supercell, in the DFT code (108 atoms): 73 s on 32 vCPUs (AMD EPYC).", "PBEsol relaxation and search for lower states, in the DFT code, 2 runs (107 atoms): 398 to 519 s each on 32 vCPUs (AMD EPYC, Intel Xeon).", "PBEsol relaxations and searches for lower states under strain of the perfect supercell, in the DFT code, 6 runs (108 atoms): 198 to 465 s each on 32 vCPUs (AMD EPYC).", "PBEsol relaxations and searches for lower states under strain, in the DFT code, 3 runs (107 atoms): 902 to 7,862 s each on 32 vCPUs (Intel Xeon).", "PBEsol saddle search, in the DFT code (107 atoms): 1,443 s on 32 vCPUs (Intel Xeon).", "PBEsol saddle search and search for lower states, in the DFT code (107 atoms): 1,317 s on 32 vCPUs (Intel Xeon).", "PBEsol saddle searches and searches for lower states under strain, in the DFT code, 3 runs (107 atoms): 924 to 1,450 s each on 32 vCPUs (AMD EPYC, AMD EPYC 9755, Intel Xeon).", "r²SCAN relaxation and search for lower states of the perfect supercell, in the DFT code (108 atoms): 88 s on 32 vCPUs (AMD EPYC).", "r²SCAN relaxation and search for lower states, in the DFT code (107 atoms): 738 s on 32 vCPUs (AMD EPYC).", "r²SCAN saddle search and search for lower states, in the DFT code (107 atoms): 492 s on 32 vCPUs (Intel Xeon).", "RPBE relaxation and search for lower states of the perfect supercell, in the DFT code (108 atoms): 39 s on 32 vCPUs (AMD EPYC).", "RPBE relaxation and search for lower states, in the DFT code (107 atoms): 423 s on 32 vCPUs (AMD EPYC).", "RPBE saddle search and search for lower states, in the DFT code (107 atoms): 723 s on 32 vCPUs (Intel Xeon)."]}